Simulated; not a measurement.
{"material": "amorphous SiO₂/largely crystalline HfO₂ with an oxide layer of 75% Ba and 25% Ge", "family": "dipole layers between amorphous silica and largely crystalline hafnia", "design": {"dopant": "Ba", "codopant": "Ge", "share": 25}, "added_cations_1e14_per_cm2": {"Ba": 5.44, "Ge": 1.81}, "method": "Learned potentials made this structure. NEP89 quenched the two films, and PET-MAD relaxed them, and then, with every mass set to 25 u, melted the middle of the stack at 5000 K, held it at 3200 K for 4.5 ps, cooled it to 1400 K in 9 ps and then to 100 K, and relaxed it. r²SCAN at 500 eV (PAW, Γ point, dipole correction) then relaxed it for up to 12 steps, towards 0.12 eV/Å. Atoms tagged 0 stayed where the potentials put them, and those tagged 2 moved as one body. The undoped stacks' and crystalline oxides' values were calculated beforehand in the DFT code, with the same PAW files. A threshold shift is the vacuum step of a blank, which is the same stack with a layer of HfO₂, less this stack's.", "check_against_measurements": "This method missed its check: for six elements, differences between mean shifts were 0.32 V off, where 0.25 was allowed and predicting no change gives 0.44. That supports a large change's direction, and not its size. The other quantities are unchecked. No measured shift was compared for Ba. No measured shift was compared for Ge.", "limits": "There is no silicon channel, gate metal or fixed charge, and the layer was put at the interface by hand. The potentials have no explicit long-range electrostatics. PET-MAD's energies favour large dipoles more than r²SCAN's do, so it probably exaggerates differences between layers. The slab's free faces can set its gap. The melt's height is fixed by an assumed volume for each oxide, which the added thickness mostly repeats.", "note": "This is one small glass. Its step scatters from glass to glass by 0.6 to 1.2 V, depending on the layer, so only the mean of many is a prediction. A state's shares are as the DFT code divides it among the atoms, and another division would give other shares.", "zero_of_the_shifts": "The blank only adds HfO₂ to HfO₂, which should shift nothing, yet its vacuum step lies 0.26 ± 0.05 V from that of the stack with no layer, for an unknown cause. So the zero of these shifts is unsure by about that much, and those from the blank were mostly more negative than the measured ones.", "threshold_shift_of_all_cells_V": {"mean": -1.152, "standard_error": 0.093, "cells": 126, "mean_from_the_stack_with_no_layer": -0.889}, "r2SCAN": {"vacuum_step_hafnia_less_silica_eV": 0.019, "slab_gap_eV": 4.137, "highest_filled_state_shares": {"Si": 0.01, "O": 0.95, "Hf": 0.01, "Ba": 0.03, "Ge": 0.0}, "lowest_empty_state_shares": {"Si": 0.24, "O": 0.66, "Hf": 0.05, "Ba": 0.03, "Ge": 0.02}, "threshold_shift_V": -1.645, "largest_force_left_eV_per_angstrom": 0.283, "dopants": {"Ba": {"effective_coordination_number": 5.69, "oxygen_bond_angstrom": 2.698, "share_of_its_oxygens_on_Si": 0.45, "share_of_its_oxygens_on_Hf": 0.55}, "Ge": {"effective_coordination_number": 3.95, "oxygen_bond_angstrom": 1.764, "share_of_its_oxygens_on_Si": 0.12, "share_of_its_oxygens_on_Hf": 0.62}}, "Si_O_Si_bridges": 44, "oxygens_on_one_Si": 9, "O_O_bonds": 0}, "structure_from_the_learned_potentials": {"cell_angstrom": [10.5, 10.5, 30.0], "elements": "Si Si O O Si O O Si O Si Si Si O O O O Si Si O O O O Si O O O O O Si O Si O O O O O Si O Si O Si O O O O O O O O O Si O Si Si Si Si O Si O O O O O Si Si O O O O O O Si O O O O O O Hf O O O O O Hf O O Hf O Hf O O Hf O O O Hf Hf O Hf Hf O O Hf O O O O Hf Hf O Hf Hf Hf O O O O Hf O O O O O O O Hf O Hf Hf O O Hf O O O O Hf Hf Hf O Hf O O O Ba O O O O Ba Ba Ba Ba O O O O O Ba Ge Ge", "tags": "100111101110010111010010101001011010100111000111111010001110000100111010112212212112222221111121121222211212222121211112221111112122212121211122111111111111111111", "positions_angstrom": [[4.821, 3.81, 14.507], [10.06, 7.42, 6.536], [2.42, 7.739, 7.674], [3.584, 8.204, 10.065], [9.068, 0.944, 12.086], [0.578, 3.381, 9.715], [6.163, 5.615, 10.543], [6.4, 3.985, 7.082], [5.802, 10.333, 10.956], [2.402, 1.462, 12.172], [7.15, 0.07, 14.596], [7.18, 6.887, 6.229], [9.618, 8.591, 7.587], [4.808, 4.212, 19.771], [2.889, 2.609, 8.598], [0.537, 9.306, 9.769], [0.528, 3.408, 11.328], [7.35, 4.613, 9.871], [6.654, 5.325, 6.139], [0.218, 4.904, 11.846], [2.307, 5.9, 5.878], [6.117, 7.909, 5.499], [5.367, 4.278, 11.264], [0.992, 3.598, 7.072], [4.102, 4.108, 10.278], [8.722, 7.001, 5.67], [9.847, 7.445, 11.222], [6.251, 1.048, 8.646], [8.091, 9.01, 7.952], [5.072, 4.162, 12.836], [3.432, 8.661, 8.524], [4.017, 1.457, 12.103], [1.888, 0.655, 10.864], [0.709, 1.144, 8.52], [6.675, 3.359, 10.747], [4.889, 4.062, 7.652], [9.451, 5.888, 11.534], [2.571, 5.163, 8.353], [4.986, 8.916, 6.124], [1.668, 8.452, 11.965], [1.497, 0.057, 9.406], [9.946, 10.025, 12.059], [0.806, 8.001, 5.632], [0.138, 6.085, 7.296], [6.625, 2.439, 6.501], [5.937, 0.46, 13.539], [8.09, 1.042, 10.804], [0.205, 6.65, 19.761], [9.95, 2.326, 11.96], [8.794, 5.239, 10.173], [3.254, 8.137, 11.664], [2.778, 10.134, 8.517], [0.234, 8.79, 11.277], [1.266, 2.675, 8.407], [3.678, 4.028, 8.718], [6.469, 0.862, 7.021], [3.826, 6.848, 12.355], [4.97, 0.182, 12.303], [10.039, 5.087, 16.136], [7.447, 4.266, 8.281], [7.717, 10.283, 6.965], [4.834, 8.659, 7.73], [3.55, 8.438, 5.437], [6.952, 0.305, 9.932], [1.484, 5.181, 7.127], [7.299, 7.582, 7.715], [1.929, 2.993, 12.018], [7.728, 9.446, 9.456], [8.388, 1.009, 13.556], [5.354, 0.035, 6.096], [4.047, 9.361, 12.489], [2.321, 7.546, 6.059], [7.91, 9.93, 18.551], [1.203, 7.264, 17.105], [3.63, 4.386, 24.512], [6.075, 7.88, 24.56], [10.109, 1.297, 19.774], [6.394, 6.128, 22.747], [7.511, 0.881, 23.027], [0.311, 9.432, 19.345], [3.674, 6.125, 22.551], [6.242, 3.442, 15.151], [2.675, 7.96, 20.845], [8.928, 9.628, 22.55], [7.512, 4.38, 23.033], [8.882, 7.881, 24.508], [3.628, 0.881, 24.502], [2.263, 7.878, 23.029], [6.07, 0.876, 24.552], [7.202, 7.917, 15.841], [6.056, 9.661, 15.663], [7.741, 2.393, 18.428], [1.577, 7.814, 19.04], [0.482, 7.424, 14.518], [8.876, 0.883, 24.504], [9.06, 7.853, 16.507], [4.743, 9.651, 17.295], [10.176, 6.128, 24.136], [2.866, 9.728, 18.603], [2.263, 4.38, 23.034], [4.928, 9.626, 24.131], [6.393, 2.631, 22.745], [1.148, 9.629, 22.749], [6.69, 7.887, 19.257], [1.21, 1.104, 16.787], [6.074, 4.376, 24.563], [3.831, 2.499, 14.762], [8.922, 2.634, 22.551], [4.925, 6.127, 24.139], [2.26, 0.88, 23.032], [3.673, 2.636, 22.553], [8.963, 5.863, 20.301], [7.515, 7.878, 23.033], [1.362, 0.756, 18.876], [1.144, 6.128, 22.742], [5.524, 0.952, 17.531], [5.321, 9.383, 19.254], [3.034, 6.361, 18.73], [8.597, 2.688, 20.277], [8.88, 4.386, 24.509], [3.676, 9.626, 22.547], [1.143, 2.629, 22.742], [4.087, 4.971, 15.33], [4.867, 1.091, 20.604], [2.5, 4.356, 20.959], [7.64, 4.355, 20.96], [2.64, 1.123, 15.386], [7.874, 9.119, 14.229], [10.175, 9.628, 24.138], [3.849, 5.897, 20.443], [0.825, 7.876, 24.559], [0.819, 0.88, 24.561], [4.925, 2.629, 24.138], [5.772, 7.777, 17.341], [0.823, 4.376, 24.559], [9.846, 4.138, 19.725], [3.632, 7.879, 24.501], [3.874, 9.9, 20.513], [10.174, 2.629, 24.136], [9.076, 9.94, 20.317], [2.295, 0.757, 20.826], [3.713, 2.679, 20.4], [6.399, 9.627, 22.739], [8.922, 6.131, 22.551], [5.485, 7.01, 20.429], [10.275, 9.818, 15.003], [7.747, 6.226, 18.761], [3.346, 9.875, 15.83], [8.15, 8.067, 20.71], [7.886, 0.821, 15.956], [3.069, 7.136, 14.846], [6.514, 7.459, 12.425], [5.919, 4.631, 17.461], [1.221, 4.475, 18.092], [7.813, 0.864, 20.944], [8.389, 5.802, 12.691], [6.67, 6.453, 14.83], [2.59, 2.356, 18.768], [1.824, 0.83, 13.578], [8.517, 3.919, 14.378], [7.276, 0.898, 17.668], [10.38, 6.771, 16.009]]}, "structure_after_r2SCAN": {"cell_angstrom": [10.5, 10.5, 30.0], "elements": "Si Si O O Si O O Si O Si Si Si O O O O Si Si O O O O Si O O O O O Si O Si O O O O O Si O Si O Si O O O O O O O O O Si O Si Si Si Si O Si O O O O O Si Si O O O O O O Si O O O O O O Hf O O O O O Hf O O Hf O Hf O O Hf O O O Hf Hf O Hf Hf O O Hf O O O O Hf Hf O Hf Hf Hf O O O O Hf O O O O O O O Hf O Hf Hf O O Hf O O O O Hf Hf Hf O Hf O O O Ba O O O O Ba Ba Ba Ba O O O O O Ba Ge Ge", "tags": "100111101110010111010010101001011010100111000111111010001110000100111010112212212112222221111121121222211212222121211112221111112122212121211122111111111111111111", "positions_angstrom": [[4.997, 3.902, 14.466], [10.06, 7.42, 6.536], [2.42, 7.739, 7.674], [3.656, 8.238, 10.049], [9.173, 1.041, 11.925], [0.591, 3.458, 9.664], [6.158, 5.642, 10.436], [6.4, 3.985, 7.082], [5.978, 10.418, 11.0], [2.48, 1.57, 12.078], [7.283, 0.273, 14.411], [7.18, 6.887, 6.229], [9.618, 8.591, 7.587], [4.932, 4.403, 19.437], [2.889, 2.609, 8.598], [0.557, 9.315, 9.719], [0.606, 3.517, 11.273], [7.382, 4.647, 9.864], [6.654, 5.325, 6.139], [0.267, 4.994, 11.806], [2.307, 5.9, 5.878], [6.117, 7.909, 5.499], [5.398, 4.335, 11.242], [0.992, 3.598, 7.072], [4.138, 4.111, 10.256], [8.722, 7.001, 5.67], [9.867, 7.518, 11.203], [6.251, 1.048, 8.646], [8.091, 9.01, 7.952], [5.095, 4.277, 12.798], [3.432, 8.661, 8.524], [4.087, 1.554, 11.915], [1.896, 0.733, 10.819], [0.709, 1.144, 8.52], [6.73, 3.411, 10.774], [4.889, 4.062, 7.652], [9.479, 5.967, 11.56], [2.571, 5.163, 8.353], [4.986, 8.916, 6.124], [1.736, 8.568, 11.892], [1.51, 0.073, 9.399], [10.017, 10.118, 11.968], [0.806, 8.001, 5.632], [0.138, 6.085, 7.296], [6.625, 2.439, 6.501], [5.961, 0.694, 13.497], [8.277, 1.142, 10.575], [0.49, 6.861, 19.559], [10.054, 2.417, 11.886], [8.796, 5.322, 10.19], [3.31, 8.224, 11.651], [2.778, 10.134, 8.517], [0.286, 8.84, 11.246], [1.266, 2.675, 8.407], [3.678, 4.028, 8.718], [6.469, 0.862, 7.021], [3.9, 6.93, 12.292], [5.039, 0.31, 12.265], [10.415, 5.089, 15.802], [7.447, 4.266, 8.281], [7.717, 10.283, 6.965], [4.834, 8.659, 7.73], [3.55, 8.438, 5.437], [7.045, 0.36, 9.897], [1.484, 5.181, 7.127], [7.299, 7.582, 7.715], [2.021, 3.107, 11.919], [7.735, 9.44, 9.453], [8.409, 1.174, 13.328], [5.354, 0.035, 6.096], [4.129, 9.474, 12.415], [2.321, 7.546, 6.059], [8.129, 10.131, 18.249], [1.211, 7.504, 16.834], [3.846, 4.62, 24.209], [6.291, 8.114, 24.257], [10.313, 1.498, 19.55], [6.611, 6.362, 22.444], [7.728, 1.115, 22.724], [0.482, 9.639, 19.043], [3.89, 6.359, 22.248], [6.486, 3.628, 14.988], [2.917, 8.164, 20.537], [9.145, 9.862, 22.248], [7.728, 4.614, 22.73], [9.099, 8.115, 24.205], [3.845, 1.115, 24.2], [2.479, 8.112, 22.726], [6.286, 1.11, 24.249], [7.206, 8.047, 15.427], [6.293, 9.892, 15.547], [7.971, 2.601, 18.147], [1.764, 8.042, 18.726], [0.729, 7.496, 14.197], [9.092, 1.117, 24.201], [9.067, 7.65, 15.951], [4.945, 9.818, 17.116], [10.393, 6.362, 23.834], [3.067, 9.949, 18.352], [2.48, 4.614, 22.731], [5.144, 9.86, 23.828], [6.61, 2.865, 22.442], [1.365, 9.863, 22.446], [6.942, 8.005, 18.947], [1.265, 1.219, 16.559], [6.29, 4.61, 24.26], [4.042, 2.561, 14.611], [9.138, 2.868, 22.248], [5.142, 6.361, 23.836], [2.476, 1.114, 22.729], [3.889, 2.87, 22.25], [9.241, 6.064, 20.031], [7.731, 8.112, 22.73], [1.531, 0.953, 18.632], [1.36, 6.362, 22.439], [5.708, 1.131, 17.357], [5.53, 9.485, 19.056], [3.243, 6.64, 18.375], [8.834, 2.91, 20.012], [9.097, 4.62, 24.206], [3.892, 9.86, 22.244], [1.359, 2.863, 22.439], [4.256, 4.96, 15.421], [5.058, 1.318, 20.283], [2.683, 4.585, 20.64], [7.865, 4.579, 20.646], [2.796, 1.254, 15.282], [7.954, 9.32, 13.947], [10.392, 9.862, 23.835], [4.008, 6.134, 20.125], [1.041, 8.11, 24.256], [1.035, 1.114, 24.258], [5.141, 2.863, 23.835], [5.967, 7.937, 17.068], [1.04, 4.61, 24.256], [10.093, 4.343, 19.431], [3.848, 8.113, 24.198], [4.078, 10.135, 20.235], [10.39, 2.863, 23.833], [9.258, 10.156, 20.041], [2.49, 1.002, 20.546], [3.874, 2.883, 20.096], [6.615, 9.861, 22.436], [9.138, 6.365, 22.248], [5.775, 6.982, 20.016], [10.434, 9.819, 14.86], [8.105, 6.441, 18.445], [3.534, 10.017, 15.654], [8.329, 8.284, 20.44], [8.077, 1.065, 15.713], [3.419, 7.176, 14.826], [6.601, 7.681, 12.003], [6.266, 4.768, 17.365], [1.526, 4.684, 17.824], [8.003, 1.09, 20.638], [8.435, 5.893, 12.73], [6.185, 6.967, 14.317], [2.794, 2.516, 18.423], [1.941, 0.958, 13.492], [8.81, 3.798, 14.263], [7.462, 1.1, 17.421], [10.573, 6.792, 15.631]]}, "run_times": ["melt and quench of 2 cells with the learned potential PET-MAD, 64 runs (162 atoms): 2,371 to 5,927 s each on 4 vCPUs (AMD EPYC, Intel Xeon).", "r²SCAN relaxation, 126 runs (162 atoms): 121 to 983 s each on 16 vCPUs (AMD EPYC, Intel Xeon).", "HSE06 single point, 4 runs (162 atoms): 377 to 1,024 s each on 16 vCPUs (AMD EPYC, Intel Xeon).", "r²SCAN relaxation (162 atoms): 635 s on 16 vCPUs (AMD EPYC)."]}